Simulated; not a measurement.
{"formula": "Mn2VF6", "space_group": "P4_2/mnm", "property": "refractive index and optical absorption", "method": {"name": "r²SCAN+U by independent particles, moved to HSE06's gap, without excitons, local fields, phonons or spin–orbit coupling", "program": "dft", "known_error": "We have no test on magnets, and in our tests on 54 other crystals with direct gaps over 1.2 eV, it missed the refractive index measured below the gap by 3% on average."}, "notes": ["In a magnet one shift for all transitions is crude, and those within an ion's own shell, which colour many such crystals, are missing.", "The onsets share the error of HSE06's gap. In our tests on 44 magnetic insulators of 3d metals, HSE06 missed the measured gap, mostly an edge of absorption, by 0.7 eV on average, and was usually too wide.", "The remaining notes are on the crystal's structure and ground state.", "In our tests on five chlorides and bromides, the gap in r²SCAN with a U was up to 1.5 eV too narrow. We have tested no fluoride, whose gap may be several eV too narrow.", "r²SCAN+U can choose the wrong magnetic order, or give one to a crystal that really has none."], "values": {"refractive_index_at_long_wavelengths": 1.52, "electronic_permittivity": 2.3, "refractive_index_at_589_nm": 1.53, "refractive_index_at_589_nm_by_polarisation": {"across c": 1.53, "along c": 1.54}, "birefringence_at_long_wavelengths": 0.016, "birefringence_at_589_nm": 0.015, "abbe_number": 58, "onset_of_direct_absorption_at_1_per_μm_eV": 4.67, "onset_above_band_gap_eV": 1.63, "onset_of_direct_absorption_at_10_per_μm_eV": 8.07, "direct_absorption_at_589_nm_per_μm": 0, "efficiency_of_an_ideal_solar_cell_0.5_μm_thick_by_direct_absorption_percent": 0.1}, "structure": {"cell": {"a": 4.859, "c": 9.897}, "sites": [["Mn", "4e", 0, 0, 0.3339], ["V", "2a", 0, 0, 0], ["F", "4f", 0.3031, 0.3031, 0], ["F", "8j", 0.3069, 0.3069, 0.3355]], "relaxed_in": "r²SCAN+U (U = 1.7 eV on Mn and 1 eV on V)", "starting_structure": "a calculated one from the Alexandria database"}, "ground_state": {"method": "r²SCAN+U", "program": "dft", "energy_above_hull_meV_per_atom": 2, "magnetic_order": "antiferromagnetic"}, "notes_on_the_results": {"notes": ["Every transition is moved up by 1.03 eV, which makes the least direct gap 3.04 eV, as in HSE06. That is also its band gap.", "The transition across r²SCAN+U's least direct gap, at Γ, is forbidden or nearly so: its Kane energy 2|p|²/m is under 0.01 eV. No transition at that point up to 3.0 eV higher has a mean Kane energy of 1 eV.", "Direct absorption that is under 1 per μm, but can still matter in a thick piece, begins at the least direct gap of 3.04 eV.", "The polarisations' onsets lie close together: their spread, from where one reaches 1 per μm to where all do, is 0.03 eV.", "Up to 10 eV, the mean ε₂, smoothed, has peaks of 0.36 at 4.8 eV and 0.35 at 7.0 eV.", "Sunlight (AM1.5G) offers 1.6 mA/cm² above the band gap of 3.04 eV, of which a film 500 nm thick on a mirror, with no reflection at its front, absorbs 0.0. With only the radiative loss of a perfect absorber with that gap, a film's efficiency would be 0.1%."]}, "run_times": {"this_property": ["HSE06 single point (18 atoms, 75 k-points, spin-polarised): 1.8 min on 16 vCPUs (Intel Xeon).", "r²SCAN+U single point with independent-particle optics, 2 runs (18 atoms, 192 k-points, spin-polarised): 25 s (1 k-point for the optics, 56 empty bands) and 12 min (82 empty bands) on 16 vCPUs (AMD EPYC).", "Together these used 3.9 vCPU-hours."]}}